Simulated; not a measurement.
{"formula": "Sr2ScCrO6", "space_group": "C2/m", "property": "relaxed structure and formation energy", "method": {"name": "r²SCAN+U (U = 1 eV on Cr)", "program": "dft", "known_error": "On oxides and halides with a U in our tests, it missed measured formation enthalpies by 0.03 eV per atom and volumes by 1% on average. Its competing phases and elements may have used any of our builds. Put on one zero, their energies agreed within 0.13 meV per atom in nine of ten, but about one magnetic run in fifty ended in another state."}, "notes": ["A learned potential took the relaxation's first steps, and DFT finished it. No distortion of lower symmetry was looked for, except any that an order of spins or orbitals brings, so the crystal may be unstable against one.", "The hull is built from a list of measured and predicted phases of these elements, in the same method. Most of those were relaxed by a learned potential and then loosely by DFT, which in a few left the potential's cell as it was.", "The energies of the metals with a U, and of O₂, F₂ and Cl₂, each have a shift that is fitted to measured formation enthalpies.", "A label such as O1 counts that element's sites, in the structure's order.", "The formation energy is relative to fcc Sr (ferromagnetic in r²SCAN, unlike the real metal; the moments lower that metal by about 8 meV per Sr atom), hcp Sc (ferromagnetic in r²SCAN, unlike the real metal; the moments lower that metal by about 40 meV per Sc atom), Cr's fitted energy and O₂'s fitted energy.", "Our list of phases has no other structure of this formula, so none was compared.", "r²SCAN+U can choose the wrong magnetic order, or give one to a crystal that really has none.", "With a U, an order of the d orbitals can distort a crystal far more than it really does."], "caution": "Some of these results are doubtful; see the notes after them.", "values": {"formation_energy_eV_per_atom": -2.981, "energy_above_hull_meV_per_atom": 60, "band_gap_eV": 0.2, "gap_is_direct": false, "least_direct_gap_eV": 0.54, "density_g_per_cm3": 5.07, "volume_Å3_per_atom": 12.06, "magnetic_order": "ferromagnetic", "kind_of_order_is_decided_in_this_method": true, "net_moment_μB_per_formula_unit": 1.0, "dimensions_of_bonding": 3, "is_polar": false, "nearest_neighbours_Å": {"Cr–O": 1.82, "Sc–O": 2.07, "Sr–O": 2.6}, "neighbours": {"Sr": "12 O at 2.60 to 2.99 Å [SrO₁₂ cuboctahedron]", "Sc": "6 O (4 at 2.07 and 2 at 2.08 Å) [ScO₆ octahedron]", "Cr": "6 O (2 at 1.82 and 4 at 1.89 Å) [CrO₆ octahedron]", "O1": "1 Cr at 1.82 Å, 1 Sc at 2.08 Å (Cr–O–Sc 168°) and 4 Sr (1 at 2.60, 2 at 2.80 and 1 at 2.99 Å)", "O2": "1 Cr at 1.89 Å, 1 Sc at 2.07 Å (Cr–O–Sc 172°) and 4 Sr at 2.66 to 2.88 Å"}, "shortest_distances_of_other_pairs_Å": {"Sr–Cr": 3.39, "Sr–Sc": 3.39, "Sr–Sr": 3.87, "Sc–Cr": 3.88}, "lowest_mixture_of_other_formulas": [{"formula": "Sr3Cr2O8", "space_group": "C2", "share_of_atoms": 0.65, "formation_energy_eV_per_atom": -2.668, "structure_is_from": "the Materials Project"}, {"formula": "SrSc2O4", "space_group": "Pnma", "share_of_atoms": 0.35, "formation_energy_eV_per_atom": -3.732, "structure_is_from": "the Materials Project"}], "energy_above_that_mixture_meV_per_atom": 60}, "structure": {"cell": {"a": 9.546, "b": 5.569, "c": 5.582, "beta": 125.64}, "sites": [["Sr", "4i", 0.2491, 0, 0.7481], ["Sc", "2a", 0, 0, 0], ["Cr", "2d", 0, 0.5, 0.5], ["O", "4i", 0.2668, 0, 0.2307], ["O", "8j", 0.018, 0.2607, 0.2799]], "relaxed_in": "r²SCAN+U (U = 1 eV on Cr)", "before_relaxation": {"source": "a calculated one from the Alexandria database", "space_group": "Fm-3m", "cell": {"a": 7.943}, "sites": [["Sr", "8c", 0.25, 0.25, 0.25], ["Sc", "4a", 0, 0, 0], ["Cr", "4b", 0.5, 0.5, 0.5], ["O", "24e", 0.2613, 0, 0]]}}, "notes_on_the_results": {"notes": ["The crystal's relaxation began in space group Fm-3m with 10 atoms in the primitive cell, and didn't keep that symmetry.", "Through its 12 O, Sr shares faces with 6 Sr, 4 Sc and 4 Cr, and corners with 12 Sr. Through its 6 O, Sc shares faces with 8 Sr, and corners with 6 Cr. Through its 6 O, Cr shares faces with 8 Sr, and corners with 6 Sc.", "Occupations of the d shells' natural orbitals, out of 1 for each spin, with U = 1 eV on Cr: Cr, majority 0.95, 0.47, 0.46, 0.41, 0.39 and minority 0.41, 0.40, 0.28 × 2, 0.21.", "The electrons with a U may settle in several states, and this is the lowest that a search found in this cell. The orbitals with a U have less symmetry than the starting structure, and the atoms were free to follow.", "The band gap is indirect, from a point near k = (0.02, 0.45, 0.48) to Γ. Both edges of the gap belong to the majority spin. The least direct gap within one spin lies at Γ. Here k is in the reciprocal axes of the conventional cell.", "In our tests on oxides of tetravalent or pentavalent Cr, so narrow a gap in r²SCAN with a U was typically a quarter of HSE06's. So it may be several times too narrow, though the only one that we could set against measurement was too wide."]}, "run_times": {"relaxation_and_ground_state": ["The learned potential PET-OMat, first guess at the structure, which DFT may not use (10 atoms): 8 s on 4 vCPUs (Intel Xeon).", "r²SCAN+U single point, 22 runs: from 5 s to 28 s (both of those: 10 atoms, 4×4×4 k-mesh, spin-polarised) on 4 vCPUs, summing to 5.1 min.", "r²SCAN+U single point, 8 runs (spin-polarised): from 10 s (20 atoms, 108 k-points, light settings) to 28 s (20 atoms, 256 k-points) on 16 vCPUs (AMD EPYC), summing to 2.4 min.", "r²SCAN+U search for the lowest filling of the orbitals, 4 runs (spin-polarised, light settings): from 16 s (20 atoms, 15 k-points) to 78 s (10 atoms, 24 k-points) on 4 vCPUs, summing to 3.5 min.", "r²SCAN+U single point, 4 runs (10 atoms, 4×4×4 k-mesh, spin-polarised): 10 to 21 s each on 4 vCPUs, summing to 53 s.", "r²SCAN+U relaxation (10 atoms, 6×6×6 k-mesh, spin-polarised, 5 steps): 19 s on 4 vCPUs (AMD EPYC).", "r²SCAN+U relaxation, 8 runs (spin-polarised): from 8 s (10 atoms, 196 k-points, 5 steps) to 3.1 min (20 atoms, 256 k-points, 13 steps) on 16 vCPUs (AMD EPYC), summing to 6.9 min.", "r²SCAN+U single point with band energies, 3 runs (10 atoms, 300 k-points, spin-polarised): from 10 s (bands at 50 k-points) to 22 s (bands at 292 k-points) on 16 vCPUs (AMD EPYC), summing to 47 s.", "Together these used 3.4 vCPU-hours."]}}